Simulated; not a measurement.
{"formula": "SrHgCd2F8", "space_group": "Pmmm", "property": "Bader charges", "method": {"name": "r²SCAN, with Bader's analysis of the density", "program": "our DFT code", "known_error": "In our tests on over 100 crystals, our DFT code's and VASP's mean charges of an element differed by 0.01 e in the median, and by about 0.3 e at most, in perchlorates, where our DFT code's match a calculation with all the electrons."}, "notes": ["Sites are numbered by element in the order of the structure's list, and are given only where an element's atoms differ by 0.05 e or more.", "A Bader charge is not an oxidation state: in a salt it's usually smaller, and in an alloy it also counts how the atoms share the space.", "Our own script averages the atoms' charges, and gives any maximum of the density on a bond between two like atoms of a non-metal or metalloid to those atoms.", "The values leave out spin–orbit coupling.", "The remaining notes are on the crystal's structure and ground state.", "The gap of a halide in r²SCAN is typically 25 to 35% too narrow, by our tests.", "With spin–orbit coupling a gap in r²SCAN is usually too narrow, so it needn't be nearer the real one than the gap without."], "values": {"mean_charges_e": {"Sr": 1.72, "Hg": 1.37, "Cd": 1.54, "F": -0.77}, "charges_of_unlike_sites_e": {"F1": -0.81, "F2": -0.73, "F3": -0.77}, "mean_basin_volumes_Å3": {"Sr": 15.7, "Hg": 17.3, "Cd": 14.0, "F": 13.4}}, "structure": {"cell": {"a": 3.913, "b": 5.558, "c": 7.771}, "sites": [["Sr", "1a", 0, 0, 0], ["Hg", "1c", 0, 0, 0.5], ["Cd", "2t", 0.5, 0.5, 0.2546], ["F", "2o", 0.5, 0.2656, 0], ["F", "2p", 0.5, 0.2563, 0.5], ["F", "4u", 0, 0.2617, 0.2563]], "relaxed_in": "r²SCAN", "starting_structure": "a calculated one from the Alexandria database"}, "ground_state": {"method": "r²SCAN", "program": "our DFT code", "energy_above_hull_meV_per_atom": 15, "magnetic_order": "none"}, "run_times": {"this_property": ["Our DFT code, r²SCAN single point with Bader charges (12 atoms, 240 k-points): 22 s on 4 vCPUs (Intel Xeon)."]}}